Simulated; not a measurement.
{"formula": "ZrO2", "space_group": "P4_2/nmc", "property": "point defect", "of": {"defect": "Mo on Zr's site"}, "method": {"name": "DD-RSH-CAM supercell at one k-point, with the atoms relaxed from where r²SCAN left them after a search in PBEsol, and corrected for its size, with r²SCAN's changes of energy in a larger supercell of 144 atoms", "program": "VASP 6.6.1, with our DFT code for the band gap and the permittivities, and pydefect 0.10.1 for the correction", "known_error": "Only four levels of V to Ni in semiconductors were checked, which were 0.5 eV from measured ones on average and up to 1.2; those tests had no larger supercell, no relaxation in the hybrid and no 4d or 5d guest. This method failed a later check on impurities of many sorts, though it would have passed without the cases in Ge. It missed 6 of 24 measured levels, and we allowed at most a fifth. With each missed one put at a band edge, it was off by 19% of the gap on average, and a guess of mid-gap by 28%. That leaves out 82 more, which it hadn't settled or hadn't been run for. Of the 17 in hosts other than Ge it missed 3, and was off by 14%, against that guess's 25%."}, "notes": ["Charges from +2 to −2 were calculated, in a supercell of 60 atoms whose images lie 9.6 Å apart. There, at one mean-value k-point, away from Γ, VASP relaxed 20 defect structures with PBEsol, and then, with r²SCAN, the best at each charge that the defect held. A relaxation stops, often at its first step in the second functional, once it is predicted to gain under 4 meV more in the first or 8 meV in the second, and that gain is counted. One that runs out of steps may have up to 50 meV left. The size correction (after Kumagai and Oba) uses a static permittivity of 18 to 75 by axis.", "Where Mo has a partly filled d or f shell, its levels are less sure, since its starting structures and spins come from semilocal functionals, and a hybrid too can misplace such a shell.", "Each charge's spin was chosen at a k-point that splits degenerate levels, and in PBEsol unless another came close there, so a higher one may be the true one. Only the nearest neighbours are listed, so longer bonds may be left out.", "The remaining notes are on the crystal's structure and ground state.", "The gap in r²SCAN is typically 20 to 30% too narrow, by our tests."], "caution": "Some of these results are doubtful; see the notes after them.", "structure": {"origin_choice": 2, "cell": {"a": 3.601, "c": 5.228}, "sites": [["Zr", "2a", 0.75, 0.25, 0.75], ["O", "4d", 0.25, 0.25, 0.0532]], "relaxed_in": "r²SCAN", "starting_structure": "a calculated one from the Materials Project"}, "values": {"host_band_gap_eV": 6.66, "stable_charges": [2, 1, 0, -1, -2], "transition_levels": [{"charges": "+2/+1", "above_valence_band_eV": 3.14, "below_conduction_band_eV": 3.52}, {"charges": "+1/0", "above_valence_band_eV": 3.38, "below_conduction_band_eV": 3.27}, {"charges": "0/-1", "above_valence_band_eV": 5.38, "below_conduction_band_eV": 1.28}, {"charges": "-1/-2", "above_valence_band_eV": 5.96, "below_conduction_band_eV": 0.7}], "capture_of_a_carrier": {"charge_before": 0, "captures": "hole", "zero_phonon_line_eV": 3.38, "relaxation_energy_eV": 1.4, "mean_phonon_energy_meV": 63, "huang_rhys_factor": 22.3, "classical_barrier_to_nonradiative_capture_eV": 0.7, "emission_peak_if_radiative_eV": 1.98, "emission_width_at_300_K_eV": 0.76}}, "ground_state": {"method": "r²SCAN", "program": "our DFT code", "energy_above_hull_meV_per_atom": 27, "magnetic_order": "none"}, "notes_on_the_results": {"notes": ["VASP then relaxed the perfect cell and five of the defect's structures in DD-RSH-CAM, on the same lattice. The perfect cell's atoms moved by up to 0.02 Å, which gained 0.04 eV, and the defect's structures were given the same moves beforehand. The valence-band top is the perfect cell's highest level, moved by r²SCAN's step from its k-point to the true top. The gap of 6.66 eV is DD-RSH-CAM's by our DFT code on r²SCAN's structure, plus the 0.04 eV by which relaxing widened it at the cell's k-point. DD-RSH-CAM's share of exact exchange falls from 100% at short range to 20% at long range, which is the inverse of the crystal's electronic permittivity, and is half way between at 0.3 Å. Where a band edge is made of d levels whose shell isn't full, DD-RSH-CAM's gap can be far too wide: by 1 to 3 eV in the monoxides from MnO to NiO (Liu et al., 2020, J. Phys.: Condens. Matter 32, 015502). In our tests it is 0.7 eV too wide in TiO₂, whose shell is empty, and in LiCoO₂, whose cobalt has no moment, it is 6.5 eV where HSE06 gives 4.2.", "With r²SCAN, VASP also relaxed the states that are stable or nearly so in a larger supercell, of 144 atoms whose images lie 12.7 Å apart, and corrected them likewise. That changed their energies by +0.24 eV at +2, +0.08 eV at +1, +0.01 eV at 0, +0.01 eV at −1 and +0.05 eV at −2. DD-RSH-CAM wasn't run in that cell, and its energies at those charges are given the same changes. A still larger cell might move a level by up to as much again, either way.", "As the Fermi level rises through the gap, the defect's charge goes from +2 to +1, then 0, then −1, then −2. (+2/+1) lies 3.14 eV above the valence-band top and 3.52 eV below the conduction-band bottom. (+1/0) lies 3.38 eV above the valence-band top and 3.27 eV below the conduction-band bottom. (0/−1) lies 5.38 eV above the valence-band top and 1.28 eV below the conduction-band bottom. (−1/−2) lies 5.96 eV above the valence-band top and 0.70 eV below the conduction-band bottom.", "Counting from the valence-band top, the study from r²SCAN's energies, in HSE06's gap of 5.7 eV, has (+2/+1) at 2.89 eV; (+1/0) at 3.15 eV; (0/−1) at 5.09 eV; (−1/−2) at 5.37 eV. That puts (+2/+1) 2.81 eV, (+1/0) 2.55 eV, (0/−1) 0.61 eV and (−1/−2) 0.34 eV below HSE06's conduction-band bottom.", "At a charge of +2, it has 8 O at 1.78 to 2.60 Å, where Zr had 8 O at 2.06 to 2.41 Å. At a charge of +1, with one unpaired electron and 91% of the atoms' spin on one Mo, it has 8 O at 1.86 to 2.56 Å, where Zr had 8 O at 2.06 to 2.41 Å. At a charge of 0, with two unpaired electrons and 93% of the atoms' spin on one Mo, it has 8 O at 2.00 to 2.44 Å, where Zr had 8 O at 2.06 to 2.41 Å. At a charge of −1, with one unpaired electron and 95% of the atoms' spin on one Mo, it has 8 O at 2.09 to 2.44 Å, where Zr had 8 O at 2.06 to 2.41 Å. At a charge of −2, it has 8 O at 2.20 to 2.50 Å, where Zr had 8 O at 2.06 to 2.41 Å.", "The defect's own relaxation in DD-RSH-CAM gained 0.07 eV at +2, 0.03 eV at +1, 0.01 eV at 0, 0.02 eV at −1 and 0.38 eV at −2.", "At a charge of 0 the defect can capture a hole from the valence-band top, which frees 3.38 eV. The atoms then move, by 2.9 amu^½ Å in mass-weighted distance, and give 1.40 eV to phonons, so the emission peaks at 1.98 eV. Of that relaxation, 0.43 eV is the correction for the cell's size, mostly for the ions' polarisation beyond it. The motion and its forces are only those within the cell. By the forces that set off that motion, the phonons' mean energy is 63 meV, and so the Huang–Rhys factor is 22. That makes the band 0.70 eV wide at half its height in the cold, and 0.76 eV at 300 K. The two states' parabolas cross 0.70 eV up, which is the classical barrier to capture without light. Any error in DD-RSH-CAM's gap passes into these energies. Stiff modes rule the phonons' mean energy, so the Huang–Rhys factor is a lower bound. This isn't the light of a transition within Mo's own d or f shells, which wasn't calculated. This hybrid's light wasn't checked against measurement.", "The charge +1 is stable by only 0.12 eV, which is within this method's error, so it may not be stable at all.", "The functionals r²SCAN, HSE06 and DD-RSH-CAM agree that this defect can turn positive (a donor level) or negative (an acceptor level), and that it is stable at a charge of +2, +1, 0, −1 and −2. A level counts here however deep it is, and needn't dope the crystal. Of the levels that can be compared, (0/−1) differs most: r²SCAN, HSE06 and DD-RSH-CAM put it 89%, 85% and 81% of the way up their gaps, and differ by 8% of the gap. These results aren't independent: each hybrid starts from r²SCAN's structures and spins and tries no other charge, and r²SCAN takes HSE06's band edges.", "Across a series of dopants on Zr's site in this crystal, r²SCAN, HSE06 and DD-RSH-CAM mostly agree on the trend of the levels that all three give as values. Among 11 dopants, 37 pairs of those levels have the same charges and lie at least 5% of the gap apart in some functional, and all three put 35 of these pairs in the same order. That leaves out any level that one of them doesn't settle, on which they may agree less. On whether a dopant can turn positive, negative, both or neither anywhere in the gap, they agree for 9 of the 9 whose stable charges all three give.", "The remaining notes are on the crystal's structure and ground state.", "The crystal lies 27 meV per atom above another structure of this formula, a measured one (COD 2300296) in space group P2_1/c."]}, "run_times": {"this_property": ["Our DFT code, r²SCAN DFPT permittivity and Born charges with their ground state (6 atoms, 150 k-points, further k-points of its own for the field's response): 7 s on 4 vCPUs (AMD EPYC).", "Our DFT code, RPA@r²SCAN dielectric matrix at one q-point with its ground state (6 atoms, 8 k-points, 609 empty bands, 150 eV screening cutoff): 5 s on 4 vCPUs (AMD EPYC).", "Our DFT code, DD-RSH-CAM single point (6 atoms, 72 k-points): 10 s on 16 vCPUs (AMD EPYC).", "Our DFT code, DD-RSH-CAM's screened stand-in single point with band energies (6 atoms, 72 k-points, bands at 4 k-points): 15 s on 16 vCPUs (AMD EPYC).", "Our DFT code, r²SCAN single point (6 atoms, 150 k-points): 6 s on 4 vCPUs (Intel Xeon).", "Our DFT code, HSE06 single point with band energies (6 atoms, 72 k-points, bands at 4 k-points): 11 s on 16 vCPUs (AMD EPYC).", "Our DFT code, r²SCAN single point with band energies (6 atoms, 256 k-points, bands at 4 k-points): 9 s on 4 vCPUs (Intel Xeon).", "Our DFT code, r²SCAN DFPT Γ-point phonons, permittivity and Born charges with their ground state (6 atoms, 150 k-points, further k-points of its own for the field's response): 19 s on 4 vCPUs (AMD EPYC).", "pydefect, finite-size charge corrections, 28 runs: 1 to 3 s each on 4 vCPUs (AMD EPYC), summing to 62 s.", "Its runs, timed or not, include those on the perfect crystal, and the semilocal search for the defect's structures."]}}